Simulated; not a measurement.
{"formula": "BaCa(BO3)F", "space_group": "Cm", "property": "Seebeck coefficient against doping and temperature", "of": {"carriers": "electrons"}, "method": {"name": "Boltzmann equation at a constant relaxation time, on HSE06's bands with spin–orbit coupling, as our own script fitted them to its levels and r²SCAN's", "program": "The DFT code and BoltzTraP2 26.3.1", "known_error": "In our only tests with gaps over 1 eV in r²SCAN, on three oxides and TiCoSb, whose gaps reach 2.2 eV, it fell short of all 14 measured coefficients, typically by a third."}, "notes": ["BoltzTraP2 interpolated the bands from 189 k-points that symmetry leaves distinct, and misses further points near the edges by about 1 meV.", "Each mass is that of one parabolic band with as many electrons and the same conductivity or Seebeck coefficient.", "The values without an axis are for grains of all orientations side by side. In so low a symmetry the axes are the conductivity's principal ones, which are found anew at each doping and temperature.", "While one sign of carrier conducts, the coefficient depends on how the relaxation time changes with energy, and not on its length. The second set of values has scattering in proportion to the density of states, which in doped crystals missed measurements by more, nearly always falling short, and sometimes had the wrong sign.", "The highest power factor is sought among the dopings of 10¹⁷ to 10²¹ per cm³ that give the coefficient the carriers' own sign, and leave the Fermi level within 0.5 eV of the gap.", "Doping only moves the Fermi level in the static crystal's bands, which is crude at 10²¹ per cm³. Phonon drag and polarons are left out, and whether the crystal can be so doped or so heated isn't calculated.", "The remaining notes are on the crystal's structure and ground state.", "The gap in r²SCAN is typically 20 to 30% too narrow, by our tests."], "caution": "Some of these results are doubtful; see the notes after them.", "values": {"net_doping_per_cm3": [1e+18, 1e+19, 1e+20, 1e+21], "seebeck_coefficient_microvolt_per_K": {"300 K": [-414, -222, -73, null], "600 K": [-504, -308, -133, null], "900 K": [-558, -361, -175, null]}, "seebeck_coefficient_with_scattering_by_density_of_states_microvolt_per_K": {"300 K": [-365, -178, -45, null], "600 K": [-454, -259, -92, null], "900 K": [-505, -309, -128, null]}, "seebeck_coefficient_by_axis_microvolt_per_K": {"best conducting": {"300 K": [-413, -222, -74, null], "600 K": [-505, -309, -134, null], "900 K": [-560, -363, -178, null]}, "second": {"300 K": [-415, -223, -73, null], "600 K": [-504, -308, -133, null], "900 K": [-558, -361, -175, null]}, "third": {"300 K": [-414, -222, -73, null], "600 K": [-503, -307, -131, null], "900 K": [-555, -358, -171, null]}}, "conductivity_over_relaxation_time_1e18_per_ohm_m_s": {"300 K": [0.051, 0.51, 4.8, null], "600 K": [0.049, 0.49, 4.7, null], "900 K": [0.047, 0.47, 4.5, null]}, "conductivity_over_relaxation_time_by_axis_1e18_per_ohm_m_s": {"best conducting": {"300 K": [0.057, 0.56, 5.3, null], "600 K": [0.054, 0.54, 5.2, null], "900 K": [0.052, 0.52, 5.1, null]}, "second": {"300 K": [0.049, 0.49, 4.6, null], "600 K": [0.047, 0.47, 4.5, null], "900 K": [0.045, 0.45, 4.4, null]}, "third": {"300 K": [0.048, 0.48, 4.5, null], "600 K": [0.046, 0.46, 4.4, null], "900 K": [0.044, 0.43, 4.2, null]}}, "fermi_level_above_the_conduction_band_bottom_eV": {"300 K": [-0.06, 0.01, 0.14, null], "600 K": [-0.17, -0.05, 0.12, null], "900 K": [-0.31, -0.13, 0.09, null]}, "conductivity_mass_in_electron_masses": {"300 K": [0.55, 0.55, 0.58, null], "600 K": [0.57, 0.57, 0.6, null], "900 K": [0.6, 0.6, 0.62, null]}, "seebeck_mass_in_electron_masses": {"300 K": [0.54, 0.54, 0.54, null], "600 K": [0.54, 0.54, 0.55, null], "900 K": [0.55, 0.55, 0.55, null]}, "highest_power_factor_over_relaxation_time_1e10_W_per_m_K2_s": {"300 K": 3.0, "600 K": 8.3, "900 K": 14}, "doping_at_that_power_factor_per_cm3": {"300 K": 3e+19, "600 K": 1e+20, "900 K": 2e+20}, "seebeck_coefficient_at_that_power_factor_microvolt_per_K": {"300 K": -137, "600 K": -130, "900 K": -145}, "gap_of_these_bands_eV": 5.64}, "structure": {"cell": {"a": 8.764, "b": 15.894, "c": 4.416, "beta": 90.69}, "sites": [["Ba", "2a", 0, 0, 0], ["Ba", "4b", 0.0787, 0.3494, 0.9376], ["Ca", "2a", 0.3355, 0, 0.4914], ["Ca", "4b", 0.4087, 0.3056, 0.4378], ["B", "2a", 0.7095, 0, 0.4639], ["B", "4b", 0.2193, 0.1629, 0.4528], ["O", "2a", 0.5913, 0, 0.6677], ["O", "4b", 0.1203, 0.0951, 0.4674], ["O", "4b", 0.1611, 0.244, 0.4467], ["O", "4b", 0.2697, 0.4252, 0.3629], ["O", "4b", 0.3756, 0.1508, 0.4449], ["F", "2a", 0.3105, 0, 0.9903], ["F", "4b", 0.4001, 0.3069, 0.9363]], "relaxed_in": "r²SCAN", "starting_structure": "a calculated one from the Materials Project"}, "ground_state": {"method": "r²SCAN", "program": "dft", "energy_above_hull_meV_per_atom": 7, "magnetic_order": "none"}, "notes_on_the_results": {"notes": ["The bands are r²SCAN's, corrected by a fit to HSE06's own levels at 38 k-points. Near the edges the fit misses a point that is left out of it by about 2 meV, on average.", "The bands have a gap of 5.64 eV, against a gap of 4.53 eV in r²SCAN with spin–orbit coupling.", "Within 0.3 eV of their bottom, the conduction bands have minima at Γ (one valley).", "A null Seebeck coefficient at one doping is where the Fermi level would lie over 0.5 eV beyond the gap, which wasn't calculated.", "The remaining notes are on the crystal's structure and ground state.", "The crystal's relaxation began in space group P1 with 21 atoms in the primitive cell, and ended within 0.03 Å of the higher symmetry of space group Cm."]}, "run_times": {"this_property": ["r²SCAN+SOC single point with band energies, 6 runs (21 atoms, 36 k-points): from 28 s (bands at 8 k-points) to 2.4 min (bands at 70 k-points) on 16 vCPUs (Intel Xeon), summing to 8.1 min.", "Gaussian-process model of a hybrid's correction to the bands, 3 runs: 2 s each on 4 vCPUs (AMD EPYC), summing to 6 s.", "HSE06+SOC single point with band energies, 2 runs (21 atoms, 12 k-points, light settings): 9.1 min (bands at 12 k-points) and 11 min (bands at 18 k-points) on 16 vCPUs (Intel Xeon).", "BoltzTraP2, band interpolation and Boltzmann transport (21 atoms, 28 bands, 189 irreducible k-points): 8 s on 4 vCPUs (AMD EPYC).", "BoltzTraP2, band interpolation and search for valleys (21 atoms, 28 bands, 189 irreducible k-points): 3 s on 4 vCPUs (AMD EPYC).", "Together these used 7.5 vCPU-hours."]}}